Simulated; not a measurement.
{"formula": "Sc3IrAl3Si2", "space_group": "P-62m", "property": "Bader charges", "method": {"name": "r²SCAN, with Bader's analysis of the density", "program": "our DFT code", "known_error": "In our tests on over 100 crystals, our DFT code's and VASP's mean charges of an element differed by 0.01 e in the median, and by about 0.3 e at most, in perchlorates, where our DFT code's match a calculation with all the electrons."}, "notes": ["A Bader charge is not an oxidation state: in a salt it's usually smaller, and in an alloy it also counts how the atoms share the space.", "Our own script averages the atoms' charges, and gives any maximum of the density on a bond between two like atoms of a non-metal or metalloid to those atoms.", "Electrons between the atoms, as in an electride, count as an atom's unless the density has a maximum there.", "The values leave out spin–orbit coupling."], "structure": {"cell": {"a": 6.604, "c": 4.063}, "sites": [["Sc", "3f", 0.4179, 0, 0], ["Ir", "1a", 0, 0, 0], ["Al", "3g", 0.7608, 0, 0.5], ["Si", "2d", "1/3", "2/3", 0.5]], "relaxed_in": "r²SCAN", "starting_structure": "a calculated one from the Alexandria database"}, "values": {"mean_charges_e": {"Sc": 1.54, "Ir": -4.48, "Al": 1.67, "Si": -2.56}, "mean_basin_volumes_Å3": {"Sc": 11.3, "Ir": 36.8, "Al": 8.0, "Si": 29.4}}, "ground_state": {"method": "r²SCAN", "program": "our DFT code", "energy_above_hull_meV_per_atom": 0, "magnetic_order": "none"}, "run_times": {"this_property": ["Our DFT code, r²SCAN single point with Bader charges (9 atoms, 768 k-points): 34 s on 4 vCPUs (AMD EPYC)."]}}